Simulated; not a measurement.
{"material": "amorphous In₆₄Ga₃₆ oxide", "nominal_atomic_percent": {"Ga": 14.4, "In": 25.6, "O": 60.0}, "how_its_cells_were_made": "The learned potential PET-MAD-S 1.6 cooled 6 melts of about 100 atoms (starting temperature 3200 to 3600 K) at 71 to 240 K/ps, with its pressure corrected to DFT's, to 45% of their starting temperature, and then to 300 K in a few ps. VASP, in r²SCAN+rVV10 without spin, then relaxed each glass's atoms and volume at 0 K. Springs kept the hot anions from pairing. So fast a quench leaves more disorder than a real glass has, and the composition may really crystallise or unmix.", "cell": "Number 1 of 6. One cell's values scatter about the glass's.", "atoms_in_the_cell": {"Ga": 14, "In": 26, "O": 60}, "structure": {"method": "A learned potential's quench, last relaxed in r²SCAN+rVV10 by our DFT code.", "cubic_cell_side_angstrom": 10.84, "positions_angstrom": {"Ga": [[3.19, 8.1, 6.06], [6.63, 1.98, 1.09], [6.62, 1.5, 8.71], [8.97, 1.91, 6.2], [8.53, 3.69, 10.35], [9.37, 2.75, 2.39], [9.92, 4.96, 5.12], [0.87, 9.39, 2.95], [1.61, 3.01, 4.22], [2.7, 6.62, 0.41], [3.93, 3.48, 2.38], [6.07, 10.07, 10.52], [3.32, 9.58, 0.79], [10.7, 8.12, 5.71]], "In": [[1.39, 1.44, 1.49], [5.18, 4.6, 10.16], [10.44, 6.0, 1.17], [7.95, 10.12, 4.4], [6.52, 2.37, 4.37], [3.92, 2.69, 6.69], [10.71, 1.36, 9.11], [9.15, 10.34, 0.86], [3.44, 0.86, 9.32], [2.21, 6.45, 3.43], [0.91, 8.89, 9.2], [5.23, 10.38, 6.33], [7.22, 4.13, 7.29], [8.84, 9.9, 8.02], [1.67, 5.53, 6.78], [5.14, 8.12, 2.93], [2.02, 4.02, 9.98], [7.14, 5.07, 2.32], [1.32, 0.07, 6.3], [7.81, 7.28, 10.22], [4.31, 7.61, 8.86], [9.94, 6.18, 8.43], [4.23, 0.28, 3.3], [7.16, 7.78, 6.5], [5.05, 5.4, 5.07], [8.75, 7.46, 3.17]], "O": [[6.71, 6.86, 3.39], [9.63, 5.61, 3.45], [5.82, 1.13, 10.53], [2.1, 1.94, 5.69], [6.78, 5.86, 6.21], [10.33, 7.29, 10.17], [5.32, 4.44, 3.17], [5.07, 8.25, 6.96], [5.53, 1.84, 2.51], [9.0, 3.76, 6.16], [0.54, 7.56, 2.57], [1.56, 7.26, 5.31], [3.55, 4.84, 6.47], [3.01, 2.78, 8.62], [7.51, 9.11, 0.32], [9.62, 4.0, 0.97], [10.25, 6.33, 6.4], [10.08, 10.27, 9.78], [3.41, 5.81, 9.74], [7.36, 9.9, 6.41], [1.64, 0.03, 8.47], [7.37, 1.9, 7.05], [1.48, 5.33, 0.81], [2.21, 8.35, 10.76], [2.86, 1.95, 2.92], [0.38, 9.72, 4.72], [5.71, 3.56, 5.83], [8.33, 7.79, 8.25], [5.87, 6.61, 9.91], [8.37, 6.47, 1.22], [0.21, 2.42, 3.03], [5.81, 9.71, 4.18], [8.87, 9.43, 2.71], [4.87, 0.98, 7.82], [2.73, 9.65, 2.7], [5.06, 9.71, 1.5], [7.11, 10.54, 8.96], [8.4, 1.26, 4.55], [4.86, 1.21, 5.07], [8.38, 1.4, 1.45], [0.73, 4.88, 8.52], [0.27, 10.53, 1.64], [4.02, 7.19, 4.57], [8.87, 8.19, 5.14], [8.32, 5.09, 9.15], [10.19, 0.87, 7.08], [2.88, 0.47, 0.4], [0.81, 2.4, 10.58], [7.98, 3.49, 3.32], [3.67, 6.94, 1.91], [8.72, 2.15, 9.43], [3.8, 3.63, 0.56], [0.78, 4.33, 5.24], [6.01, 3.36, 8.78], [2.47, 7.62, 7.78], [4.43, 9.51, 9.8], [6.87, 3.8, 0.56], [10.72, 8.99, 7.35], [3.15, 9.92, 5.85], [2.65, 4.43, 3.43]]}}, "density": {"method": "The volume that VASP's r²SCAN+rVV10 gave after the learned potential's quench.", "known_error": "It was 4% from the measured density (root mean square) in 45 oxide glasses and dense films.", "g_per_cm3": 6.42}, "thermal_conductivity": {"method": "Calculated by the harmonic theory of Allen and Feldman, in r²SCAN+rVV10 without spin, by our plane-wave PAW DFT code. That relaxed the cell's atoms again at its volume, to 0.003 eV/Å, and found its force constants by perturbation theory, at 500 eV and Γ. They were interpolated to 4×4×4 wavevectors, with the long-ranged forces of the Born charges. A mode's diffusivity sums its couplings to the others by the heat flux, and we gave that sum's delta function a Gaussian's standard deviation of 0.99 meV, which is four spacings of the lower half of the modes. The modes have Bose–Einstein statistics, and the structure is frozen at every temperature. Anharmonicity, the long free paths of sound waves, any electrons' heat and a film's interfaces are left out.", "known_error": "It usually reads low, and it failed its check on films. For about 55 bulk oxide glasses at room temperature, it gave a median 0.8 of the measured value, and 0.65 to 1.1 for eight in ten. About a quarter of those were measured as diffusivities, which we multiplied by our own heat capacities. For 19 oxide and nitride films the median was 0.8 too, but that range was 0.5 to 1.6, and it predicted the changes between one laboratory's films no better than assuming none. In–Zn and In–Ga–Zn oxides read 0.45 to 0.75, and no oxide of Hf or Zr could be checked. Other temperatures are nearly unchecked, and the cold values can be much lower still, as Si₃N₄'s was at 100 K.", "at_300_k_w_per_m_k": 0.819, "along_x_y_and_z_at_300_k_w_per_m_k": [0.824, 0.849, 0.784], "by_temperature_w_per_m_k": {"100 K": 0.471, "150 K": 0.614, "200 K": 0.709, "250 K": 0.774, "300 K": 0.819, "400 K": 0.873, "500 K": 0.902, "600 K": 0.92}}, "dielectric_response": {"method": "Perturbation theory in r²SCAN+rVV10 by our DFT code, on a shifted 2×2×2 mesh, with the ions' part from the harmonic modes at Γ. One soft mode can dominate that part in a cell.", "known_error": "These weren't themselves checked against measurements. In 356 oxide cells both constants were a median 2% above those of a method in VASP, whose static constant erred by about 25% against measured oxides. That one was 1.6 to 1.8 times too high for five of nine films with much La or Zr, and only 0.4 to 0.6 of the four highest measured constants, those of Nb₂O₅, SrTa₂O₆, LaLuO₃ and a bismuth borate.", "electronic_dielectric_constant": 4.25, "static_dielectric_constant": 16.6, "mean_born_charges_e": {"Ga": 2.97, "In": 3.26, "O": -2.11}}, "notes_on_the_results": {"remarks": ["1 of the 6 melts showed Bragg peaks at first, and ended amorphous only when cooled again, faster."]}, "run_times": ["r²SCAN+rVV10 relaxation, perturbation theory with a field and Allen–Feldman sums in our DFT code (100 atoms): 692 s on 16 vCPUs (AMD EPYC)."]}